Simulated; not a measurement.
{"formula": "Y2Cr2O7", "space_group": "I4_1/a", "property": "magnetic ground state among collinear orders", "method": {"name": "r²SCAN+U (U = 1 eV on Cr)", "program": "dft", "known_error": "On oxides and halides with a U in our tests, it told rightly whether a magnet has a net moment or is an antiferromagnet in 158 of 184, missed measured ordered moments by 0.3 μB on average, and gave an order to 10 of 11 that really have none. Its competing phases and elements may have used any of our builds. Put on one zero, their energies agreed within 0.13 meV per atom in nine of ten, but about one magnetic run in fifty ended in another state."}, "notes": ["The moments are spins alone, and a site's is that within a sphere whose radius is about 0.4 of its atom's shortest bond.", "A label such as O2 counts that element's sites, in the structure's order."], "caution": "Some of these results are doubtful; see the notes after them.", "values": {"magnetic_order": "ferromagnetic", "kind_of_order_is_decided_in_this_method": true, "net_moment_μB_per_formula_unit": 4.0, "magnetisation_T": 0.38, "site_moments_μB": {"Cr": 1.76, "O2": -0.04, "O3": -0.05}, "list_of_orders": [{"order": "parallel spins", "energy_meV_per_magnetic_atom": 0}, {"order": "spins opposed in 1/4 of the Cr–Cr pairs at 3.52 Å and half at 6.09 Å", "energy_meV_per_magnetic_atom": 18.8}, {"order": "spins opposed in 1/3 of the Cr–Cr pairs at 3.52 Å and 2/3 at 6.09 Å", "energy_meV_per_magnetic_atom": 24}, {"order": "spins opposed in 2/3 of the Cr–Cr pairs at 3.52 Å and 1/3 at 6.09 Å", "energy_meV_per_magnetic_atom": 42}]}, "structure": {"origin_choice": 2, "cell": {"a": 7.036, "c": 9.936}, "sites": [["Y", "8c", 0, 0, 0], ["Cr", "8d", 0, 0, 0.5], ["O", "4a", 0, 0.25, 0.125], ["O", "8e", 0, 0.25, 0.422], ["O", "16f", 0.2021, 0.0471, 0.6306]], "relaxed_in": "r²SCAN+U (U = 1 eV on Cr)", "starting_structure": "a calculated one from the Alexandria database"}, "ground_state": {"method": "r²SCAN+U", "program": "dft", "energy_above_hull_meV_per_atom": 38}, "notes_on_the_results": {"notes": ["By their coarse meshes of k-points, the list's energies can be several meV off.", "Learned potentials relaxed some other structures of this formula and put them higher, and DFT didn't calculate them, so one may still be lower.", "This is the lowest state found from 14 collinear starts. The list's distances and energies, per Cr, are from rougher runs with fewer k-points, on the structure relaxed from parallel spins. With the two compared states relaxed and with the full k-points, the best other state lies 17.3 meV per Cr higher. The list leaves out further states, from +44 up.", "The electrons with a U may settle in several states, and this is the lowest that a search found in this cell.", "In our tests on oxides of tetravalent or pentavalent Cr, so narrow a gap in r²SCAN with a U was typically a quarter of HSE06's. So it may be several times too narrow, though the only one that we could set against measurement was too wide."]}}